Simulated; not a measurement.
{"formula": "Sc3Sb2Se", "space_group": "Immm", "property": "surface energy and work function", "of": {"face": "(0 0 1)", "termination": "half a plane of ScSe, with Sc at 1.95 Å beneath it as cut"}, "method": {"name": "r²SCAN on a slab", "program": "dft", "known_error": "In our r²SCAN tests, work functions were 0.2 eV too low on average and up to 0.7 (37 faces of 16 crystals), and five elements' mean surface energies within 21% of measurement; compounds' are untested."}, "notes": ["The surface stress is rough: in our test on one face of a metal, it went from 0.8 to 1.9 N/m with the mesh and the thickness.", "The cut leaves half of one plane on each side, and a face that ends in a whole plane can have very different values.", "The cut breaks 8.6 Sc–Sb (2.89 Å) and 8.6 Sc–Se (2.81 Å) bonds per nm², for the two new faces together.", "The slab is bare and stoichiometric. A learned potential (PET-OMat) chose its cut and starting positions, from which r²SCAN relaxed it. A reconstruction may have been missed, and no other thickness was tried.", "The values leave out spin–orbit coupling."], "values": {"surface_energy_J_per_m2": 0.86, "work_function_eV": 3.02, "tensile_surface_stress_averaged_over_directions_N_per_m": 0.4, "outer_atoms_move_out_from_slab_middle_A": {"Sc": -0.39, "Se": -0.05}}, "structure": {"cell": {"a": 4.049, "b": 5.772, "c": 12.207}, "sites": [["Sc", "2a", 0, 0, 0], ["Sc", "4i", 0, 0, 0.3406], ["Sb", "4j", 0.5, 0, 0.1691], ["Se", "2d", 0.5, 0, 0.5]], "relaxed_in": "r²SCAN", "starting_structure": "a calculated one from the Alexandria database", "slab": {"atoms": 36, "thickness_A": 18.3, "surface_cell": {"a": 5.77, "b": 8.1, "gamma": 90.0}}}, "ground_state": {"method": "r²SCAN", "program": "dft", "energy_above_hull_meV_per_atom": 20, "magnetic_order": "none"}, "run_times": {"this_property": ["The learned potential PET-OMat, first guess at the structure, which DFT may not use (6 atoms): 8 s on 4 vCPUs (Intel Xeon).", "The learned potential PET-OMat, screening and relaxations of candidate slabs, 3 runs (at most 112 atoms): from 32 s (1 face) to 3.0 min (14 faces) on 16 vCPUs (AMD EPYC), summing to 4.8 min.", "r²SCAN relaxation in a fixed cell, 3 runs (cell with vacuum): from 26 s (30 atoms, 27 k-points, 5 steps) to 83 s (36 atoms, 30 k-points, 5 steps) on 16 vCPUs (AMD EPYC), summing to 2.7 min.", "r²SCAN single point, 2 runs: 67 s (30 atoms, 70 k-points, cell with vacuum) and 82 s (6 atoms, 1,610 k-points) on 4 vCPUs.", "r²SCAN single point, 4 runs: from 46 s (12 atoms, 728 k-points) to 75 s (36 atoms, 56 k-points, cell with vacuum) on 16 vCPUs (AMD EPYC), summing to 3.9 min.", "Together these used 3.2 vCPU-hours.", "These runs were for 3 cuts of its faces together."]}}